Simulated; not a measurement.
{"formula": "Lu", "space_group": "P6_3/mmc", "property": "the elastic constants, and the bulk, shear and Young's moduli", "method": {"name": "small strains, starting from the crystal as relaxed in OFR2", "program": "VASP 6.6.1", "run_in": "OFR2", "as_run": ["VASP strained the relaxed crystal, in OFR2."], "in_general": "The cell is strained slightly along each independent direction, its atoms are relaxed, and the elastic constants are read from the stresses, in the ground state's own method and magnetic order. The moduli are Hill's means for a dense polycrystal at 0 K. They say how a perfect crystal gives at first, and nothing of when it yields or breaks. Our DFT code, VASP or ABINIT gives the forces and stresses, and our own scripts fit the constants to them. Outside our DFT code they also relax the atoms, and they correct VASP's stress for its cutoff."}, "notes": ["VASP strained the relaxed crystal, in OFR2."], "values": {"bulk_modulus_in_GPa": 50, "shear_modulus_in_GPa": 35, "Young's_modulus_in_GPa": 85}, "structure": {"cell": {"a": 3.467, "c": 5.396}, "sites": [["Lu", "2c", "1/3", "2/3", 0.25]], "relaxed_in": "OFR2", "starting_structure": "a measured one from the Crystallography Open Database"}, "notes_on_the_results": {"notes": ["Elastic constants in GPa (atoms relaxed under strains of about 2%, x along a and y in the plane of a and b): C₁₁ = 99.6, C₁₂ = 31.5, C₁₃ = 21.3, C₃₃ = 99.8, C₄₄ = 33.0.", "A polycrystal, by Hill's mean: bulk modulus 49.6 GPa, shear modulus 34.9 GPa, Young's modulus 84.8 GPa, Poisson's ratio 0.22."]}, "run_times": {"this_calculation": ["The learned potential PET-OMat, finite-difference Hessian to precondition DFT's relaxation, 4 runs (2 atoms): 1 to 12 s each on 4 vCPUs (Intel Xeon), summing to 26 s.", "VASP, OFR2 relaxation in a fixed cell for the elastic constants, 2 runs (2 atoms, 8,640 k-points, 1 step): 2.6 to 3.0 min each on 16 vCPUs.", "VASP, OFR2 relaxation in a fixed cell for the elastic constants, 2 runs (2 atoms, 8,640 k-points): 16 min (2 steps) and 19 min (3 steps) on 32 vCPUs (AMD EPYC).", "Together these used 20 vCPU-hours."]}}